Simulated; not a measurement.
{"title": "Dissociative adsorption, on bare monoclinic HfO₂(-111): H₂O dissociates at a bond to H", "sort": "dissociative adsorption", "process": "Steps of this sort occur in chemical vapour and atomic layer deposition. These molecules and this surface are one of many combinations that were calculated for comparison, and need not be a working process.", "equation": "H₂O → OH* + H*", "notation": "A star marks what is bound to the surface.", "surface": "bare monoclinic HfO₂(-111)", "molecules": ["H₂O, water"], "series": [{"series": "on several surfaces: H₂O dissociates at a bond to H", "what_changes": "the surface", "here": "bare monoclinic HfO₂(-111)"}, {"series": "on bare monoclinic HfO₂(-111): HY dissociates at a bond to H", "what_changes": "the molecule HY", "here": "H₂O"}], "method": {"slab": "The slab was cut from the bulk crystal, with 3 trilayers, of which the lowest is held. Its back is bare and relaxed. The cell has r²SCAN+rVV10's own lattice constants. For this record DFT relaxed all but the 36 held atoms of the slab's 108 (Hf₃₆O₇₂), in a periodic cell of 11.87 by 12.09 Å at 114° (1.31 nm²) that is 22.5 Å high. Any DFT that went into making the slab beforehand, as for its lattice constants, was done in our DFT code, another plane-wave PAW code.", "dft": "Plane-wave PAW DFT in VASP 6.6.1, with a cutoff of 500 eV, the Γ point alone, Gaussian smearing of 0.01 eV and a dipole correction. Each gas is one molecule in a box, at the same cutoff. The PAW datasets are VASP's H_GW, Hf_sv_GW and O_GW_new, whose projectors are applied in real space on slabs. Structures were converged on r²SCAN+rVV10's own forces, to 0.03 eV/Å unless a doubt says otherwise, by our optimiser, in which a learned potential only chooses the next point. Each energy is then a single point from a fresh start, with its total moment held at a whole number. Where a closed shell on a slab had orbitals that polarise easily, or a narrow gap, a start with opposed moments was tried too, and a triplet if that won, if the gap was narrow or, in r²SCAN+rVV10, if one atom had filled and empty levels close together. A molecule with a small gap was tried at other total moments. Other methods began from r²SCAN+rVV10's moments, and on a slab kept an open shell's total. The lowest state is given, and that search can miss a lower one. The values in HSE06-D3(BJ), rev-vdW-DF2 and RPBE are such single points on r²SCAN+rVV10's structures, and not those methods' own minima or saddles. RPBE has no dispersion term, so can put a state that dispersion binds, as it does a large adsorbed molecule, far too high. Short launches in RPBE start each run, seed its spins, and print the charges of r²SCAN+rVV10's orbitals, which they then hold still. Their energies and forces, of which VASP can warn, aren't used.", "search": "Paths were searched with the potential PET-MAD (PET-MAD-S 1.6, learned from r²SCAN without spin), with D3(BJ) added. From 8 choices of reacting atoms it relaxed 195 poses with the bonds half made, tried to climb from 16 of them to saddles, and drove the bonds from 20 other starts, and found 23 paths, repeats included. The choices were of these sorts: with the molecule's H brought to an O atom bonded to two Hf, and its O to a Hf atom bonded to six O, across the bond between those; with the molecule's H brought to an O atom bonded to two Hf, and its O to a Hf atom bonded to six O; with the molecule's H brought to an O atom bonded to three Hf, and its O to a Hf atom bonded to six O, across the bond between those; with the molecule's H brought to an O atom bonded to three Hf, and its O to a Hf atom bonded to six O; with the molecule's H brought to an O atom bonded to four Hf, and its O to a Hf atom bonded to six O; with the molecule's H brought to an O atom bonded to four Hf, and its O to a Hf atom bonded to six O, across the bond between those. A second learned potential made 144 further searches for saddles and relaxed 200 poses of the adsorbed gas. 8 of the lowest paths were then tried in DFT. The record gives one that runs downhill from the gas if there is one, and otherwise the lowest, preferring those without side reactions. Each saddle has a negative curvature in DFT, and was followed down on both sides. A lower path, or another reaction altogether, may exist. Any barrier between the gas and the path's start wasn't searched for in DFT.", "zero_point_terms": "They are harmonic, from the vibrations of 13 atoms at and around the reacting bonds, with all the others held. Each is for r²SCAN+rVV10's own states, and needn't suit a method whose value is between others. DFT's are from central differences of 0.03 Å, which soften the turning of an X–H, so that a free H₂'s or HF's reads up to about 200i cm⁻¹. "}, "known_errors": ["This sort of step missed our check against measurements. Against 2 measured activation energies of water's and methanol's sticking on Si(001), with zero-point terms added, r²SCAN+rVV10 was off by 0.45 eV on average (123% of their mean size), and too low in each. On the same structures the error was 0.27 eV (74%) in HSE06-D3(BJ), 0.33 eV (92%) in rev-vdW-DF2, 0.15 eV (40%) in RPBE. An apparent activation energy of sticking is only a rough measure of the saddle's energy from the gas. No precursor was checked. These checks, and any counts of repeated searches, are from calculations in our DFT code, another code. On our DFT code's structures for 81 cases, VASP's barriers and energies differed from that code's by a mean 0.016 eV in r²SCAN+rVV10 (1.4% of their mean size), by 0.009 eV or less in HSE06-D3(BJ) and RPBE (under 1%), and by 0.031 eV in rev-vdW-DF2 (3%). In the 38 quickest of 64 cases that were repeated whole, r²SCAN+rVV10's values differed by a median 0.013 eV (1%). But three of those searches ended with another path or site, and had values up to fourfold, or 1.5 eV, apart.", "In 97 random steps of this kind, searched with one potential, a second search with twice the tries found a path more than 0.1 eV lower, or one with no barrier, in 16, where barriers averaged 0.9 eV. Three slower ones hadn't ended, and neither search can find a mechanism that wasn't among its routes.", "In our DFT code, a finer k-mesh moved barriers and reaction energies by under 0.01 eV on average (under 1%), and by 0.17 eV at most.", "Energies are electronic ones, extrapolated to no smearing, with no zero-point, thermal or entropy terms and no spin–orbit coupling. They hold for this slab and coverage, and the slab's size wasn't varied for this case."], "doubts": ["Some of these results are doubtful; see the notes after them."], "reacting_bonds": {"site_and_mechanism": "with the molecule's H brought to an O atom bonded to two Hf, and its O to a Hf atom bonded to six O", "bonds_to_form": ["H110–O107", "O109–Hf93"], "bonds_to_break": ["H110–O109"]}, "outcome": "One saddle was found on the path.", "values": [{"quantity": "barrier", "definition": "The energy of the saddle less that of the adsorbed complex. The path itself starts 0.21 eV above the latter, and no barrier between those two was calculated.", "eV": null}, {"quantity": "saddle's energy from the gas", "definition": "The energy of the saddle less that of the reactants apart. It's negative where the saddle lies below the gas's level.", "eV": null}, {"quantity": "reverse barrier", "definition": "The energy of the saddle less that of the path's end.", "eV": {"r²SCAN+rVV10": 0.25, "HSE06-D3(BJ)": 0.31, "rev-vdW-DF2": 0.2, "RPBE": 0.34}, "agreement": "The slab's 3 methods with dispersion span 0.11 eV, or 44% of r²SCAN+rVV10's value.", "zero_point_term_to_add_eV": {"r²SCAN+rVV10": -0.07}}, {"quantity": "adsorption energy", "definition": "The energy of the adsorbed complex less that of the reactants apart. It's negative where the gas binds, before it reacts. Only places near the reacting sites were searched.", "eV": {"r²SCAN+rVV10": -1.49, "HSE06-D3(BJ)": -1.37, "rev-vdW-DF2": -1.31, "RPBE": -0.68}, "agreement": "The slab's 3 methods with dispersion agree on the sign, and span 0.18 eV, or 12% of r²SCAN+rVV10's value. RPBE, without dispersion, has the same sign as r²SCAN+rVV10.", "zero_point_term_to_add_eV": {"r²SCAN+rVV10": 0.07}}, {"quantity": "reaction energy", "definition": "The energy of the path's end less that of the reactants apart. It's negative where the step releases energy. The product is the minimum in which this path ends, and may not be the lowest.", "eV": {"r²SCAN+rVV10": -1.44, "HSE06-D3(BJ)": -1.35, "rev-vdW-DF2": -1.24, "RPBE": -0.76}, "agreement": "The slab's 3 methods with dispersion agree on the sign, and span 0.20 eV, or 14% of r²SCAN+rVV10's value. RPBE, without dispersion, has the same sign as r²SCAN+rVV10.", "zero_point_term_to_add_eV": {"r²SCAN+rVV10": 0.07}}, {"quantity": "reaction energy to the lowest product found", "definition": "The same equation's energy, to the lowest product of a separate search over sites and conformers, which a learned potential proposed and DFT relaxed. No path to that product was calculated. This case's series take this value. Its route or site, before it relaxed: with the molecule's H brought to an O atom bonded to two Hf, and its O to a Hf atom bonded to six O, across the bond between those. In it Hf97 is bonded to O73, O76, O94, O109, O103 and O100; O107 is bonded to H110, Hf89 and Hf99; O109 is bonded to H111, Hf97 and Hf83; H110 is bonded to O107.", "eV": {"r²SCAN+rVV10": -1.73, "HSE06-D3(BJ)": -1.54, "rev-vdW-DF2": -1.5, "RPBE": -0.83}, "agreement": "The slab's 3 methods with dispersion agree on the sign, and span 0.23 eV, or 13% of r²SCAN+rVV10's value. RPBE, without dispersion, has the same sign as r²SCAN+rVV10."}], "rate_constants": {"about": "log₁₀ of rates in s⁻¹ over one saddle at one site, by harmonic transition-state theory. Each takes its method's energies, and r²SCAN+rVV10's quantum vibrations of the atoms that the zero-point terms cover, with those under 50 cm⁻¹ raised to that. The spread is that of the methods with dispersion. It isn't the whole error, since tunnelling, other paths, anharmonic motion and the other atoms' entropy are left out. None is given where a barrier is too low for the theory, or from a molecule that the method binds by under 3kT. They haven't been checked against measurements, and aren't rates of growth or etching.", "tables": [{"of": "Backwards from the path's end over the saddle.", "rates": [{"celsius": 100, "log10_per_second": {"r²SCAN+rVV10": 9.7, "HSE06-D3(BJ)": 8.8, "rev-vdW-DF2": 10.4, "RPBE": 8.4}, "spread_in_decades": 1.6}, {"celsius": 200, "log10_per_second": {"r²SCAN+rVV10": 10.1, "HSE06-D3(BJ)": 9.5, "rev-vdW-DF2": 10.7, "RPBE": 9.1}, "spread_in_decades": 1.2}, {"celsius": 300, "log10_per_second": {"r²SCAN+rVV10": 10.4, "HSE06-D3(BJ)": 9.9, "rev-vdW-DF2": 10.9, "RPBE": 9.6}, "spread_in_decades": 1.0}, {"celsius": 400, "log10_per_second": {"r²SCAN+rVV10": 10.6, "HSE06-D3(BJ)": 10.2, "rev-vdW-DF2": 11.0, "RPBE": 9.9}, "spread_in_decades": 0.8}]}]}, "notes": ["HSE06-D3(BJ)'s exact exchange is on VASP's coarser grid (PRECFOCK = Fast). "], "states": {"about": "All of these are r²SCAN+rVV10's, unless a key names another method. An atom's number is its place in the cell, and a bonded neighbour is any atom within about 1.3 times the sum of the covalent radii, which at a saddle can be a mere contact. Energies count from the surface before the step, with any arriving gas far away. An imaginary wavenumber is from DFT's curvature along a direction that the optimiser's model gave, so its size is roughly a lower limit. Stiff vibrations are the harmonic ones above 1300 cm⁻¹, of the atoms around the reacting bonds alone. A slab's gap and edges are those of the whole thin slab at its k-points, surface states and underside included, so they aren't the material's own. Where a molecule has no bound empty level, its LUMO is a state of its box. The dipole is the whole cell's, and is positive where its positive end is on top. Bader's charges are from VASP's smooth valence density, in basins that critic2 found, and in tests lay up to 0.23 e from those of our DFT code (about 6% of Si's, and 10% of H's). ", "in_order": [{"state": "the surface before the step", "is": "a minimum", "bonded_neighbours_Å": {"Hf93": "O72 2.00, O105 2.07, O86 2.10, O96 2.15, O81 2.23, O100 2.23", "O107": "Hf97 1.97, Hf83 1.97"}, "bader_charges_e": {"Hf93": 2.63, "O107": -1.21}, "gap_eV": {"r²SCAN+rVV10": 4.52, "HSE06-D3(BJ)": 5.62}, "band_edges_from_the_vacuum_eV": {"r²SCAN+rVV10": {"highest_filled": -6.86, "lowest_empty": -2.34}, "HSE06-D3(BJ)": {"highest_filled": -7.55, "lowest_empty": -1.94}}, "dipole_e_Å": -0.01}, {"state": "the arriving gas", "is": "a molecule of H₂O", "lengths_Å": {"H110–O109": 0.96}, "stiff_vibrations_per_cm": [1629, 3778, 3882], "bonded_neighbours_Å": {"O109": "H110 0.96, H111 0.96", "H110": "O109 0.96"}, "bader_charges_e": {"O109": -1.25, "H110": 0.62}, "homo_lumo_gap_eV": {"r²SCAN+rVV10": 7.19, "HSE06-D3(BJ)": 7.95}}, {"state": "the adsorbed complex", "is": "a minimum off the path, the lowest that was found with the gas whole, which may lie at another site", "energy_eV": -1.49, "lengths_Å": {"H110–O109": 1.07, "O109–Hf89": 2.21, "H110–O107": 1.43}, "stiff_vibrations_per_cm": [1601, 1922, 3785], "bonded_neighbours_Å": {"Hf89": "O94 2.08, O80 2.11, O78 2.12, O87 2.13, O102 2.17, O68 2.20, O109 2.21", "O107": "Hf97 2.03, Hf83 2.06", "O109": "H111 0.96, H110 1.07, Hf89 2.21", "H110": "O109 1.07"}, "bader_charges_e": {"Hf89": 2.66, "O107": -1.28, "O109": -1.32, "H110": 0.68, "sum over the atoms from the gas": 0.0}, "gap_eV": {"r²SCAN+rVV10": 4.54, "HSE06-D3(BJ)": 5.63}, "dipole_e_Å": 0.13, "other_bonds_since_the_reactants": "Hf89–O109 formed"}, {"state": "the path's start", "is": "a minimum", "energy_eV": -1.28, "lengths_Å": {"H110–O107": 1.71, "O109–Hf93": 2.29, "H110–O109": 1.01}}, {"state": "the saddle", "is": "a saddle", "lengths_Å": {"H110–O107": 1.26, "O109–Hf93": 2.18, "H110–O109": 1.21}, "angles_deg": {"O109–H110–O107": 172, "H110–O109–Hf93": 103}, "imaginary_wavenumber_per_cm": 691, "stiff_vibrations_per_cm": [1310, 1596, 3789], "bonded_neighbours_Å": {"Hf93": "O105 2.08, O86 2.12, O72 2.12, O96 2.15, O109 2.18, O81 2.25, O100 2.36", "O107": "H110 1.26, Hf97 2.07, Hf83 2.08", "O109": "H111 0.96, H110 1.21, Hf93 2.18", "H110": "O109 1.21, O107 1.26"}, "bader_charges_e": {"Hf93": 2.68, "O107": -1.29, "O109": -1.28, "H110": 0.65, "sum over the atoms from the gas": -0.02}, "gap_eV": {"r²SCAN+rVV10": 4.53, "HSE06-D3(BJ)": 5.62}, "dipole_e_Å": 0.14}, {"state": "the path's end", "is": "a minimum", "energy_eV": -1.44, "lengths_Å": {"H110–O107": 0.98, "O109–Hf93": 2.0, "H110–O109": 2.12}, "stiff_vibrations_per_cm": [3482, 3838], "bonded_neighbours_Å": {"Hf93": "O109 2.00, O105 2.09, O96 2.13, O86 2.14, O72 2.24, O81 2.27, O100 2.49", "O107": "H110 0.98, Hf97 2.14, Hf83 2.18", "O109": "H111 0.96, Hf93 2.00", "H110": "O107 0.98"}, "bader_charges_e": {"Hf93": 2.68, "O107": -1.33, "O109": -1.28, "H110": 0.66, "sum over the atoms from the gas": 0.0}, "gap_eV": {"r²SCAN+rVV10": 4.53, "HSE06-D3(BJ)": 5.65}, "dipole_e_Å": 0.05}]}, "structures": {"about": "Positions in Å of the reacting groups and the atoms that hold them, with the vacuum along +z. The slab is periodic in its plane, so two bonded atoms may be printed a cell apart. The minima and saddles are r²SCAN+rVV10's.", "the path's start": "O72 -1.11 6.54 11.65; O81 -3.16 7.37 12.87; Hf83 2.08 9.13 13.28; O86 0.87 7.48 13.37; Hf93 -1.14 6.92 13.69; O96 0.10 5.17 13.83; Hf97 -0.57 10.85 13.83; O100 -1.81 9.07 14.22; O105 -2.33 5.35 14.34; O107 0.87 9.79 14.77; O109 -0.23 7.50 15.72; H110 0.21 8.38 15.48; H111 -0.87 7.71 16.41", "the saddle": "O72 -1.12 6.53 11.65; O81 -3.15 7.38 12.88; Hf83 2.10 9.11 13.24; O86 0.87 7.48 13.26; Hf93 -1.12 6.93 13.74; O96 0.12 5.18 13.84; Hf97 -0.60 10.85 13.82; O100 -1.83 9.13 14.23; O105 -2.33 5.35 14.34; O107 0.82 9.70 14.78; O109 -0.16 7.59 15.59; H110 0.33 8.64 15.27; H111 -0.74 7.78 16.34", "the path's end": "O72 -1.10 6.56 11.65; O81 -3.12 7.38 12.94; Hf83 2.12 9.08 13.21; O86 0.89 7.49 13.47; Hf93 -1.12 6.88 13.87; O96 0.09 5.13 13.77; Hf97 -0.66 10.88 13.80; O100 -1.84 9.22 14.30; O105 -2.36 5.27 14.35; O107 0.88 9.82 14.84; O109 -0.52 7.25 15.74; H110 0.52 9.05 15.33; H111 -1.12 7.35 16.49"}, "notes_on_the_results": {"doubts": ["Another proposed path, which might be lower, came to nothing in DFT. It reacted in another way first."]}, "run_times": ["search for the step's paths with the learned potential PET-MAD and D3(BJ) (111 atoms): 4,142 s on 16 vCPUs (AMD EPYC).", "first guesses at the step's saddles with the learned potential PET-MAD and D3(BJ) (111 atoms): 314 s on 16 vCPUs (AMD EPYC).", "searches for saddles and their ends with a learned potential, and not DFT, 3 runs (111 atoms): 12 to 196 s each on one shared H100.", "turning groups about their bonds, with no energies: 2 s on 4 vCPUs (AMD EPYC).", "relaxations with a learned potential, and not DFT, 2 runs (111 atoms): 28 to 42 s each on one shared H100.", "checks of the proposed structures with the learned potential PET-MAD and D3(BJ), 2 runs (111 atoms): 28 to 370 s each on 8 vCPUs (AMD EPYC).", "r²SCAN+rVV10 relaxation in VASP, with the learned potential PET-MAD choosing the steps, 9 runs (108 to 111 atoms): 416 to 901 s each on 32 vCPUs (AMD EPYC, Intel Xeon).", "r²SCAN+rVV10 single point in VASP, after a rough start in RPBE, 12 runs (108 to 111 atoms): 296 to 630 s each on 32 vCPUs (AMD EPYC, Intel Xeon).", "r²SCAN+rVV10 relaxation of a molecule in VASP, with the learned potential PET-MAD choosing the steps (3 atoms): 92 s on 8 vCPUs (Intel Xeon).", "r²SCAN+rVV10 single point of a molecule in VASP, after a rough start in RPBE (3 atoms): 86 s on 8 vCPUs (Intel Xeon).", "r²SCAN+rVV10 search for saddles and their ends in VASP, with the learned potential PET-MAD choosing the steps (111 atoms): 6,785 s on 32 vCPUs (AMD EPYC).", "search for the lowest product with the learned potential PET-MAD and D3(BJ) (111 atoms): 342 s on 16 vCPUs (Intel Xeon).", "rev-vdW-DF2 single point in VASP, after a rough start in RPBE, 5 runs (108 to 111 atoms): 352 to 472 s each on 16 vCPUs (AMD EPYC, Intel Xeon).", "RPBE single point in VASP, after a rough start in RPBE, 5 runs (108 to 111 atoms): 237 to 339 s each on 16 vCPUs (AMD EPYC, Intel Xeon).", "HSE06-D3(BJ) single point in VASP, after a rough start in RPBE, 5 runs (108 to 111 atoms): 1,201 to 1,763 s each on 32 vCPUs (AMD EPYC, Intel Xeon).", "rev-vdW-DF2 single point of a molecule in VASP, after a rough start in RPBE (3 atoms): 31 s on 8 vCPUs (AMD EPYC).", "RPBE single point of a molecule in VASP, after a rough start in RPBE (3 atoms): 17 s on 8 vCPUs (AMD EPYC).", "HSE06-D3(BJ) single point of a molecule in VASP, after a rough start in RPBE (3 atoms): 25 s on 8 vCPUs (AMD EPYC).", "r²SCAN+rVV10 force constants by finite differences in VASP, 4 runs (108 to 111 atoms): 7,735 to 14,094 s each on 32 vCPUs (AMD EPYC, Intel Xeon).", "r²SCAN+rVV10 force constants by finite differences in VASP (3 atoms): 363 s on 8 vCPUs (AMD EPYC)."]}